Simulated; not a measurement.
{"formula": "Ba5Bi2OTe", "space_group": "P4/mmm", "property": "Seebeck coefficient against doping and temperature", "of": {"carriers": "electrons"}, "method": {"name": "Boltzmann equation at a constant relaxation time, on r²SCAN's bands with spin–orbit coupling and without rVV10", "program": "The DFT code and BoltzTraP2 26.3.1", "known_error": "In our tests on 18 doped crystals with gaps under 1 eV in r²SCAN, it missed 76 measured coefficients by 24 μV/K in the median, and nine in ten by under 100. Our checks add no k-points between the lines that a note describes, so a value can occasionally be off by several times what they show, above all where many bands cross near an edge, as in a supercell."}, "notes": ["The undoped values hang on the gap, and the coefficient above all on the assumption that electrons and holes have the same relaxation time. At 300 K they hold only for a perfect crystal, since a real one's defects can outnumber so few carriers.", "Each mass is that of one parabolic band with as many electrons and the same conductivity or Seebeck coefficient. Those are of the electrons alone, and count the undoped crystal's own among them.", "The values without an axis are for grains of all orientations side by side.", "While one sign of carrier conducts, the coefficient depends on how the relaxation time changes with energy, and not on its length. The second set of values has scattering in proportion to the density of states, which in doped crystals missed measurements by more, nearly always falling short, and sometimes had the wrong sign.", "Doping only moves the Fermi level in the static crystal's bands, which is crude at 10²¹ per cm³. Phonon drag and polarons are left out, and whether the crystal can be so doped or so heated isn't calculated.", "The remaining notes are on the crystal's structure and ground state.", "The ground state's two gaps alone don't show whether spin–orbit coupling has inverted the bands.", "Without spin–orbit coupling, the gap in r²SCAN+rVV10 of a compound of Pb, Bi or Po can be far wider than the real one, as it is in PbTe and Bi₂Te₃.", "With spin–orbit coupling a gap in r²SCAN+rVV10 is usually too narrow, unless the bands are inverted, so it needn't be nearer the real one than the gap without."], "caution": "Some of these results are doubtful; see the notes after them.", "structure": {"cell": {"a": 5.224, "c": 12.808}, "sites": [["Ba", "1a", 0, 0, 0], ["Ba", "2e", 0, 0.5, 0.5], ["Ba", "2h", 0.5, 0.5, 0.2615], ["Bi", "2g", 0, 0, 0.2948], ["O", "1d", 0.5, 0.5, 0.5], ["Te", "1c", 0.5, 0.5, 0]], "relaxed_in": "r²SCAN+rVV10", "starting_structure": "a calculated one from the Alexandria database"}, "values": {"net_doping_per_cm3": [1e+18, 1e+19, 1e+20, 1e+21], "seebeck_coefficient_microvolt_per_K": {"300 K": [-323, -151, -53, -40], "600 K": [-66, -238, -126, -76], "900 K": [22, -151, -192, -107]}, "seebeck_coefficient_with_scattering_by_density_of_states_microvolt_per_K": {"300 K": [-259, -91, -10, 2], "600 K": [-13, -152, -29, 10], "900 K": [82, -32, -61, 12]}, "seebeck_coefficient_by_axis_microvolt_per_K": {"a": {"300 K": [-322, -150, -56, -39], "600 K": [-52, -238, -125, -76], "900 K": [32, -142, -189, -107]}, "c": {"300 K": [-336, -157, -12, -47], "600 K": [-320, -246, -142, -81], "900 K": [-206, -291, -228, -111]}}, "conductivity_over_relaxation_time_1e18_per_ohm_m_s": {"300 K": [0.12, 1.0, 6.7, 39], "600 K": [0.25, 0.86, 6.2, 36], "900 K": [0.95, 1.1, 5.4, 33]}, "conductivity_over_relaxation_time_by_axis_1e18_per_ohm_m_s": {"a": {"300 K": [0.16, 1.4, 9.5, 51], "600 K": [0.36, 1.2, 8.6, 48], "900 K": [1.4, 1.5, 7.4, 44]}, "c": {"300 K": [0.025, 0.24, 1.1, 16], "600 K": [0.037, 0.19, 1.2, 13], "900 K": [0.12, 0.2, 1.2, 11]}}, "undoped_seebeck_coefficient_microvolt_per_K": {"300 K": 116, "600 K": 72, "900 K": 45}, "undoped_seebeck_coefficient_with_scattering_by_density_of_states_microvolt_per_K": {"300 K": 103, "600 K": 92, "900 K": 94}, "undoped_seebeck_coefficient_by_axis_microvolt_per_K": {"a": {"300 K": 134, "600 K": 85, "900 K": 54}, "c": {"300 K": -341, "600 K": -277, "900 K": -184}}, "undoped_conductivity_over_relaxation_time_1e18_per_ohm_m_s": {"300 K": 0.0089, "600 K": 0.25, "900 K": 0.96}, "undoped_conductivity_over_relaxation_time_by_axis_1e18_per_ohm_m_s": {"a": {"300 K": 0.013, "600 K": 0.37, "900 K": 1.4}, "c": {"300 K": 0.001, "600 K": 0.027, "900 K": 0.11}}, "undoped_carriers_of_each_sign_per_cm3": {"300 K": 3.1e+16, "600 K": 1.1e+18, "900 K": 5.6e+18}, "fermi_level_above_the_conduction_band_bottom_eV": {"300 K": [-0.03, 0.05, 0.2, 0.45], "600 K": [-0.1, 0.0, 0.17, 0.43], "900 K": [-0.13, -0.07, 0.12, 0.4]}, "conductivity_mass_in_electron_masses": {"300 K": [0.24, 0.27, 0.42, 0.72], "600 K": [0.32, 0.34, 0.46, 0.77], "900 K": [0.43, 0.44, 0.53, 0.85]}, "seebeck_mass_in_electron_masses": {"300 K": [0.27, 0.29, 0.39, 1.3], "600 K": [0.34, 0.35, 0.52, 1.3], "900 K": [0.49, 0.5, 0.66, 1.3]}, "highest_power_factor_over_relaxation_time_1e10_W_per_m_K2_s": {"300 K": 6.9, "600 K": 22, "900 K": 38}, "doping_at_that_power_factor_per_cm3": {"300 K": 5e+20, "600 K": 8e+20, "900 K": 9e+20}, "seebeck_coefficient_at_that_power_factor_microvolt_per_K": {"300 K": -54, "600 K": -85, "900 K": -110}, "with_a_coefficient_of_at_least_100_microvolt_per_K": {"highest_power_factor_over_relaxation_time_1e10_W_per_m_K2_s": {"300 K": 2.4, "600 K": 20}, "doping_at_that_power_factor_per_cm3": {"300 K": 1e+19, "600 K": 4e+20}, "seebeck_coefficient_at_that_power_factor_microvolt_per_K": {"300 K": -132, "600 K": -100}}, "gap_of_these_bands_eV": 0.25}, "ground_state": {"method": "r²SCAN+rVV10", "program": "dft", "energy_above_hull_meV_per_atom": 32, "magnetic_order": "none"}, "notes_on_the_results": {"notes": ["The undoped crystal's own electrons and holes change the coefficient by 10 μV/K or more up to 10¹⁹ per cm³ at 600 K and up to 10¹⁹ at 900 K, and the second set's often at heavier doping and lower temperature too. Those values, of which some even have their sign reversed, hang on the gap, and on giving electrons and holes the same relaxation time. r²SCAN usually makes a gap too narrow. HSE06 gives these bands a gap of 0.39 eV.", "The bands have a gap of 0.25 eV, against a gap of 0.76 eV without spin–orbit coupling.", "The sums count the calculated bands' states within 1.2 eV of the band edges, with BoltzTraP2's limit on the Fermi function's argument (fd._FD_XMAX) set to 60. For the second set, our script finds the mean squared velocity at each energy in bins of 0.005 meV, on up to eight randomly shifted k-meshes.", "BoltzTraP2 interpolated the bands from 191 k-points that symmetry leaves distinct, and misses further points near the edges by about 2 meV. The crystal's lattice planes lie up to 12.8 Å apart, so each k-point near a band edge was put on a line of 16 across the zone, at right angles to those planes. As a check, the sums were repeated with lines of half as many, and with a Fourier series that is smoother from one line to the next, and on a coarser mesh of the interpolated bands, each time with other random shifts. That changes the given tables of Seebeck coefficients and conductivities by 4% or less, with a coefficient's size taken as at least 86 μV/K and at most 500.", "The highest power factor is sought among the dopings of 10¹⁷ to 10²¹ per cm³ that give the coefficient the carriers' own sign, and leave the Fermi level within 0.5 eV of the gap. At 300 and 600 K its coefficient is under 100 μV/K in size, so the carriers' own conduction of heat would leave a poor thermoelectric."]}, "run_times": {"this_property": ["r²SCAN single point, 2 runs (9 atoms): 10 s (32 k-points) and 13 s (100 k-points) on 4 vCPUs (AMD EPYC).", "r²SCAN single point with band energies, 4 runs (9 atoms, 72 k-points): from 13 s (bands at 6 k-points) to 31 s (bands at 55 k-points) on 4 vCPUs (AMD EPYC), summing to 73 s.", "r²SCAN+SOC single point with band energies, 4 runs (9 atoms, 64 k-points): from 10 s (bands at 18 k-points) to 17 s (bands at 14 k-points) on 16 vCPUs, summing to 52 s.", "r²SCAN+SOC single point with band energies (9 atoms, 64 k-points, bands at 141 k-points): 1.8 min on 16 vCPUs (Intel Xeon).", "BoltzTraP2, band interpolation and Boltzmann transport, 4 runs (9 atoms, 11 bands): from 13 s to 26 s (both of those: 191 irreducible k-points) on 4 vCPUs (AMD EPYC), summing to 72 s.", "Together these used 54 vCPU-minutes."]}}